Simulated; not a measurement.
{"material": "amorphous SiO₂/largely crystalline HfO₂ with an oxide layer of 50% V and 50% Y, at 3.6×10¹⁴ cations/cm²", "family": "thinner and thicker dipole layers between amorphous silica and largely crystalline hafnia", "design": {"dopant": "V", "codopant": "Y", "share": 50, "cations": 4}, "added_cations_1e14_per_cm2": {"V": 1.81, "Y": 1.81}, "method": "Learned potentials made this structure. NEP89 quenched the two films, and PET-MAD relaxed them, and then, with every mass set to 25 u, melted the middle of the stack at 5000 K, held it at 3200 K for 4.5 ps, cooled it to 1400 K in 9 ps and then to 100 K, and relaxed it. r²SCAN at 500 eV (PAW, Γ point, dipole correction) then relaxed it for up to 12 steps, towards 0.12 eV/Å. Atoms tagged 0 stayed where the potentials put them, and those tagged 2 moved as one body. The undoped stacks' and crystalline oxides' values were calculated beforehand in the DFT code, with the same PAW files. A threshold shift is the vacuum step of a blank, which is the same stack with a layer of HfO₂, less this stack's. The blank's layer has as many cations as this one. What HSE06 adds to the blank is taken from a blank with eight. No cell was tested for whether bonds still join the silica to the hafnia.", "check_against_measurements": "At this dose the method failed its check. With La, Al and Y, mean shifts from the blank were 0.165 V off, where predicting no shift gives 0.166, though the three came out in the measured order. From the stack with no layer, which wasn't the check's zero, they were 0.05 V off. The measured values were interpolated or scaled from other doses, and the other elements and quantities are unchecked at this one. No measured shift was compared for V. Measured with Y alone, in other stacks: −0.14 V for 0.1 nm of its oxide, and −0.22 V for 0.7 nm (Zheng et al., IEEE Transactions on Electron Devices, 2022).", "limits": "There is no silicon channel, gate metal or fixed charge, and the layer was put at the interface by hand. The potentials have no explicit long-range electrostatics. PET-MAD's energies favour large dipoles more than r²SCAN's do, so it probably exaggerates differences between layers. The slab's free faces can set its gap. The melt's height is fixed by an assumed volume for each oxide, which the added thickness mostly repeats.", "note": "This is one small glass. Its step scatters from glass to glass by 0.6 to 1.2 V, depending on the layer, so only the mean of many is a prediction. A state's shares are as the DFT code divides it among the atoms, and another division would give other shares.", "zero_of_the_shifts": "The blank only adds HfO₂ to HfO₂, which should shift nothing, yet its vacuum step lies 0.21 ± 0.05 V from that of the stack with no layer, for an unknown cause. So the zero of these shifts is unsure by about that much, and those from the blank were mostly more negative than the measured ones. This layer's mean shift is negative from the blank and positive from the stack with no layer, so the calculation doesn't show which way it moves a threshold.", "threshold_shift_of_all_cells_V": {"mean": -0.202, "standard_error": 0.075, "cells": 128, "mean_from_the_stack_with_no_layer": 0.011}, "r2SCAN": {"vacuum_step_hafnia_less_silica_eV": -1.048, "slab_gap_eV": 2.809, "highest_filled_state_shares": {"O": 0.95, "Si": 0.0, "Hf": 0.04, "Y": 0.0, "V": 0.0}, "lowest_empty_state_shares": {"O": 0.27, "Si": 0.02, "Hf": 0.01, "Y": 0.0, "V": 0.7}, "threshold_shift_V": -0.846, "largest_force_left_eV_per_angstrom": 0.12, "dopants": {"V": {"effective_coordination_number": 3.93, "oxygen_bond_angstrom": 1.736, "share_of_its_oxygens_on_Si": 0.25, "share_of_its_oxygens_on_Hf": 0.5}, "Y": {"effective_coordination_number": 5.9, "oxygen_bond_angstrom": 2.274, "share_of_its_oxygens_on_Si": 0.0, "share_of_its_oxygens_on_Hf": 0.92}}, "Si_O_Si_bridges": 47, "oxygens_on_one_Si": 2, "O_O_bonds": 0}, "structure_from_the_learned_potentials": {"cell_angstrom": [10.5, 10.5, 28.0], "elements": "O O O Si O Si O Si O O O Si Si O Si O Si O O Si O O O Si Si O O O Si Si O Si O Si O Si O Si O Si O O Si O Si O O O O Si O O O O O O O O O O Si O Si O Si O O O O O Si O O O O O Hf O Hf Hf Hf Hf O O O O Hf O O Hf O O Hf O O Hf O O Hf O O O Hf O O O O Hf O Hf Hf O O O Hf O Hf O Hf O Hf O O Hf O O O O O O O O O O Hf Hf O Hf O Hf O O Hf O O O O O Y O O Y O V V O", "tags": "000101100101110000010110110111000110101010011011010010101100001101010001111121112211212122222212221121112121221222111212111222212112112122122112111111111111", "positions_angstrom": [[5.747, 2.725, 7.589], [1.735, 3.892, 5.621], [0.318, 4.396, 7.767], [6.269, 3.041, 9.068], [6.294, 5.914, 7.45], [4.718, 3.707, 11.51], [1.367, 3.85, 10.024], [0.259, 4.372, 6.14], [9.318, 0.576, 5.359], [8.129, 5.496, 12.134], [5.131, 6.697, 5.354], [0.226, 8.669, 11.743], [0.588, 5.016, 9.212], [0.562, 2.182, 11.942], [8.843, 1.992, 6.019], [10.344, 5.91, 5.737], [7.461, 5.685, 8.552], [9.013, 8.357, 5.999], [1.593, 8.544, 7.723], [5.53, 9.0, 11.667], [6.5, 4.325, 5.398], [5.418, 8.942, 10.022], [10.013, 10.11, 12.073], [5.953, 2.95, 6.0], [1.563, 7.953, 9.21], [6.365, 7.64, 12.096], [3.918, 0.04, 8.586], [9.785, 5.436, 10.109], [9.706, 5.735, 11.722], [4.198, 8.943, 8.97], [9.634, 3.344, 5.529], [9.035, 6.769, 6.201], [1.346, 0.962, 8.392], [1.407, 3.584, 11.621], [7.565, 5.151, 17.057], [6.416, 5.857, 5.82], [1.621, 8.567, 12.534], [2.049, 9.017, 6.24], [6.792, 1.732, 9.888], [10.226, 0.905, 8.422], [6.986, 6.362, 9.94], [4.352, 7.884, 7.692], [3.193, 3.701, 6.349], [1.492, 6.347, 9.108], [6.721, 6.146, 11.54], [0.735, 9.336, 5.383], [2.967, 8.381, 9.863], [5.468, 5.124, 11.91], [9.304, 1.963, 7.588], [6.763, 1.413, 11.485], [8.743, 6.346, 7.774], [9.842, 10.011, 7.696], [0.443, 4.771, 12.307], [4.4, 3.028, 5.436], [0.4, 8.594, 10.121], [3.531, 5.275, 6.83], [2.5, 2.265, 15.359], [3.082, 3.599, 11.93], [7.236, 1.981, 5.684], [2.794, 10.474, 6.348], [9.833, 9.723, 6.095], [7.792, 6.409, 5.246], [9.824, 1.148, 11.542], [8.312, 1.636, 12.087], [3.943, 6.858, 6.456], [9.746, 1.073, 9.94], [7.516, 4.09, 8.868], [9.922, 7.3, 12.118], [2.828, 7.73, 5.643], [3.059, 2.506, 7.471], [2.815, 0.906, 7.701], [6.413, 10.387, 11.92], [2.385, 0.09, 18.799], [4.222, 5.186, 16.978], [9.28, 5.406, 18.929], [4.125, 8.034, 17.202], [0.539, 5.564, 22.324], [2.285, 5.492, 18.744], [7.599, 6.613, 18.61], [0.63, 1.288, 18.64], [2.29, 8.228, 21.219], [7.538, 5.565, 22.324], [0.374, 5.185, 16.988], [4.02, 0.368, 14.268], [7.54, 6.817, 20.74], [5.89, 2.724, 19.088], [9.288, 8.228, 21.222], [5.866, 7.961, 19.095], [7.537, 4.093, 20.936], [5.786, 2.977, 21.226], [0.538, 9.343, 20.936], [9.287, 4.417, 22.751], [7.54, 0.312, 22.33], [7.536, 1.566, 20.748], [2.593, 8.798, 15.118], [0.539, 0.312, 22.33], [5.793, 9.665, 22.752], [2.289, 4.415, 22.754], [9.288, 4.01, 17.452], [4.154, 0.103, 16.847], [7.541, 9.346, 20.933], [4.203, 2.631, 17.233], [5.806, 9.21, 17.512], [5.822, 5.444, 18.917], [5.784, 1.609, 22.702], [1.55, 0.298, 13.792], [2.287, 6.857, 22.692], [0.512, 6.58, 18.565], [5.788, 6.86, 22.694], [4.037, 5.564, 22.322], [5.828, 4.042, 17.469], [4.035, 4.091, 20.934], [9.286, 9.664, 22.754], [9.29, 1.607, 22.702], [0.486, 1.286, 15.259], [7.538, 8.06, 17.08], [2.313, 9.114, 17.291], [2.286, 1.605, 22.705], [9.271, 9.282, 17.108], [5.786, 4.419, 22.748], [4.031, 1.299, 18.699], [5.766, 0.154, 18.937], [2.258, 2.635, 19.054], [2.286, 2.974, 21.229], [0.538, 6.816, 20.739], [4.039, 6.817, 20.739], [2.291, 9.662, 22.749], [7.266, 0.067, 16.898], [9.291, 6.858, 22.696], [0.389, 2.547, 17.069], [9.306, 0.177, 18.567], [0.538, 1.564, 20.747], [2.263, 7.96, 19.011], [0.49, 8.055, 17.089], [9.286, 2.977, 21.228], [4.03, 6.518, 18.59], [4.036, 1.566, 20.747], [5.791, 8.228, 21.22], [9.267, 7.95, 19.028], [4.041, 0.312, 22.33], [4.043, 9.344, 20.936], [9.268, 2.693, 19.081], [7.531, 1.328, 18.619], [0.538, 4.092, 20.937], [7.596, 2.638, 17.041], [5.649, 2.463, 12.12], [9.514, 2.502, 14.832], [5.57, 2.27, 15.124], [2.3, 3.953, 17.159], [9.378, 10.378, 15.367], [4.162, 9.086, 12.505], [7.734, 1.416, 15.11], [4.969, 3.608, 9.894], [2.688, 9.524, 13.624], [4.1, 1.484, 15.49], [0.868, 0.075, 16.893]]}, "structure_after_r2SCAN": {"cell_angstrom": [10.5, 10.5, 28.0], "elements": "O O O Si O Si O Si O O O Si Si O Si O Si O O Si O O O Si Si O O O Si Si O Si O Si O Si O Si O Si O O Si O Si O O O O Si O O O O O O O O O O Si O Si O Si O O O O O Si O O O O O Hf O Hf Hf Hf Hf O O O O Hf O O Hf O O Hf O O Hf O O Hf O O O Hf O O O O Hf O Hf Hf O O O Hf O Hf O Hf O Hf O O Hf O O O O O O O O O O Hf Hf O Hf O Hf O O Hf O O O O O Y O O Y O V V O", "tags": "000101100101110000010110110111000110101010011011010010101100001101010001111121112211212122222212221121112121221222111212111222212112112122122112111111111111", "positions_angstrom": [[5.747, 2.725, 7.589], [1.735, 3.892, 5.621], [0.318, 4.396, 7.767], [6.297, 3.033, 9.065], [6.294, 5.914, 7.45], [4.829, 3.729, 11.514], [1.481, 3.897, 9.995], [0.259, 4.372, 6.14], [9.318, 0.576, 5.359], [8.277, 5.54, 12.147], [5.131, 6.697, 5.354], [0.439, 8.71, 11.812], [0.661, 5.04, 9.194], [0.704, 2.216, 11.859], [8.843, 1.992, 6.019], [10.344, 5.91, 5.737], [7.461, 5.685, 8.552], [9.013, 8.357, 5.999], [1.593, 8.544, 7.723], [5.804, 9.021, 11.487], [6.5, 4.325, 5.398], [5.6, 8.953, 9.864], [10.217, 10.164, 12.127], [5.953, 2.95, 6.0], [1.658, 7.965, 9.216], [6.571, 7.679, 12.036], [3.918, 0.04, 8.586], [9.886, 5.482, 10.118], [9.854, 5.793, 11.729], [4.273, 8.957, 8.941], [9.634, 3.344, 5.529], [9.035, 6.769, 6.201], [1.346, 0.962, 8.392], [1.534, 3.629, 11.589], [8.604, 5.203, 16.875], [6.416, 5.857, 5.82], [1.828, 8.612, 12.608], [2.049, 9.017, 6.24], [6.899, 1.771, 9.9], [10.226, 0.905, 8.422], [7.056, 6.362, 9.944], [4.352, 7.884, 7.692], [3.193, 3.701, 6.349], [1.566, 6.365, 9.072], [6.864, 6.149, 11.545], [0.735, 9.336, 5.383], [3.081, 8.361, 9.852], [5.612, 5.132, 11.916], [9.304, 1.963, 7.588], [6.915, 1.461, 11.503], [8.743, 6.346, 7.774], [9.842, 10.011, 7.696], [0.584, 4.814, 12.285], [4.4, 3.028, 5.436], [0.559, 8.635, 10.183], [3.531, 5.275, 6.83], [3.473, 2.284, 15.187], [3.196, 3.649, 11.926], [7.236, 1.981, 5.684], [2.794, 10.474, 6.348], [9.833, 9.723, 6.095], [7.792, 6.409, 5.246], [9.978, 1.168, 11.532], [8.48, 1.673, 12.134], [3.943, 6.858, 6.456], [9.778, 1.05, 9.949], [7.516, 4.09, 8.868], [10.104, 7.344, 12.162], [2.828, 7.73, 5.643], [3.059, 2.506, 7.471], [2.815, 0.906, 7.701], [6.648, 10.391, 11.79], [3.442, 0.123, 18.632], [5.289, 5.237, 16.795], [10.335, 5.433, 18.725], [5.15, 8.079, 16.987], [1.604, 5.573, 22.13], [3.344, 5.516, 18.54], [8.655, 6.644, 18.418], [1.684, 1.324, 18.469], [3.355, 8.238, 21.025], [8.603, 5.574, 22.13], [1.427, 5.216, 16.789], [4.729, 0.264, 14.072], [8.604, 6.826, 20.546], [6.922, 2.745, 18.909], [10.353, 8.237, 21.028], [6.909, 7.983, 18.887], [8.601, 4.102, 20.742], [6.85, 2.986, 21.032], [1.602, 9.352, 20.742], [10.352, 4.426, 22.557], [8.604, 0.321, 22.136], [8.601, 1.575, 20.554], [3.252, 8.864, 14.955], [1.603, 0.32, 22.136], [6.858, 9.674, 22.557], [3.353, 4.424, 22.559], [10.334, 4.044, 17.24], [5.136, 0.118, 16.644], [8.606, 9.355, 20.738], [5.305, 2.657, 16.973], [6.844, 9.235, 17.32], [6.874, 5.474, 18.761], [6.848, 1.618, 22.508], [2.271, 0.492, 13.5], [3.351, 6.866, 22.497], [1.567, 6.591, 18.371], [6.853, 6.869, 22.499], [5.102, 5.574, 22.128], [6.879, 4.094, 17.32], [5.1, 4.1, 20.739], [10.351, 9.672, 22.56], [10.354, 1.616, 22.508], [1.432, 1.384, 15.146], [8.592, 8.104, 16.901], [3.34, 9.161, 17.135], [3.35, 1.614, 22.51], [10.321, 9.32, 16.952], [6.85, 4.428, 22.554], [5.081, 1.356, 18.483], [6.79, 0.174, 18.737], [3.338, 2.666, 18.84], [3.351, 2.983, 21.034], [1.603, 6.825, 20.544], [5.103, 6.826, 20.544], [3.355, 9.672, 22.555], [8.287, 0.107, 16.722], [10.355, 6.867, 22.502], [1.438, 2.606, 16.92], [10.34, 0.22, 18.385], [1.603, 1.574, 20.552], [3.324, 7.979, 18.827], [1.52, 8.097, 16.941], [10.351, 2.986, 21.033], [5.08, 6.557, 18.392], [5.1, 1.575, 20.552], [6.856, 8.238, 21.025], [10.313, 7.979, 18.846], [5.105, 0.321, 22.135], [5.108, 9.354, 20.741], [10.3, 2.727, 18.879], [8.561, 1.359, 18.43], [1.603, 4.1, 20.742], [8.58, 2.686, 16.858], [5.759, 2.48, 12.1], [10.466, 2.622, 14.757], [6.53, 2.033, 14.773], [3.37, 3.992, 16.943], [10.388, 10.465, 15.225], [4.381, 9.096, 12.22], [8.696, 1.454, 14.955], [5.018, 3.616, 9.898], [3.15, 9.543, 13.445], [5.023, 1.39, 15.236], [1.886, 0.125, 16.744]]}, "run_times": ["melt and quench of 2 cells with the learned potential PET-MAD, 64 runs (156 atoms): 1,928 to 7,287 s each on 4 vCPUs (AMD EPYC, Intel Xeon).", "r²SCAN relaxation, 128 runs (156 atoms): 80 to 894 s each on 16 vCPUs (AMD EPYC, Intel Xeon).", "HSE06 single point, 4 runs (156 atoms): 507 to 569 s each on 16 vCPUs (AMD EPYC)."]}